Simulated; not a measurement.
{"formula": "Sr2SnO4", "space_group": "P4_2/ncm", "property": "large polarons", "method": {"name": "r²SCAN, by Fröhlich's model and Feynman's solution of it, from the band masses, the Born charges and the vibrations at Γ", "program": "dft", "known_error": "In our tests on six simple semiconductors and halides, the electrons' coupling lay within 20% of the value that follows from measurements in five (listed by Devreese, arXiv:cond-mat/0004497) and was half of it in CuCl (whose measured phonon we took from memory), and holes, edges of d or f bands and compounds of Pb, Bi or Po weren't tested."}, "notes": ["Spin–orbit coupling is left out. Where the edge is made of the p, d or f levels of Sn, it can change a mass severalfold, and the other values change with the mass.", "Masses are in electron masses, at the polar phonons' energy from each band edge, and α is the Fröhlich coupling. The model leaves out short-range forces, which can trap a carrier whatever its α.", "The remaining notes are on the crystal's structure and ground state.", "The gap in r²SCAN is typically 20 to 30% too narrow, by our tests."], "caution": "Some of these results are doubtful; see the notes after them.", "values": {"electron_frohlich_coupling": 2.04, "electron_polaron_binding_meV": 120, "electron_polaron_mass_m_e": 0.59, "hole_frohlich_coupling": 5.05, "hole_polaron_binding_meV": 312, "hole_polaron_mass_m_e": null, "mean_longitudinal_polar_phonon_meV": 57}, "structure": {"origin_choice": 2, "cell": {"a": 5.773, "c": 12.502}, "sites": [["Sr", "8i", 0.0116, 0.0116, 0.1468], ["Sn", "4c", 0, 0, 0.5], ["O", "4a", 0.75, 0.25, 0], ["O", "4e", 0.25, 0.25, 0.4753], ["O", "8i", 0.0364, 0.0364, 0.6628]], "relaxed_in": "r²SCAN", "starting_structure": "a calculated one from the Materials Project"}, "ground_state": {"method": "r²SCAN", "program": "dft", "energy_above_hull_meV_per_atom": 0, "magnetic_order": "none"}, "notes_on_the_results": {"notes": ["ε∞ is 3.64 and ε₀ is 14.4, and 1/ε∞ − 1/ε₀, as a mean over directions, is 0.205. The longitudinal polar modes that screen most lie between 33 and 91 meV.", "Electrons, at Γ: the conductivity mass is 0.40, and α uses ⟨√m⟩² = 0.40. Summed over the polar modes, α is 2.04, and with a mean phonon of 57 meV the length √(ħ/2mω) is 12.9 Å. The polaron is bound by 120 meV, and its mass is 0.59.", "Holes, at Γ: the conductivity mass is 2.1, and α uses ⟨√m⟩² = 2.4. Summed over the polar modes, α is 5.05, and with a mean phonon of 57 meV the length √(ħ/2mω) is 5.2 Å. The polaron is bound by 312 meV, and its mass is 14. With the band's anisotropy, the coupling is taken to add to the polaron's mass as α = 5.96 would in a round band. By direction and band, the masses run from about 1.0 to 4.3 or more, so one mass stands for them only roughly. The polaron's mass counts as no value, since at so strong a coupling it rises steeply with any error in α, and the carrier may trap itself.", "The remaining notes are on the crystal's structure and ground state.", "The crystal's relaxation began in space group Pccn with 28 atoms in the primitive cell, and ended within 0.03 Å of the higher symmetry of space group P4_2/ncm."]}, "run_times": {"this_property": ["r²SCAN DFPT Γ-point phonons, permittivity and Born charges with their ground state (28 atoms, 24 k-points, 288-point k-mesh for the field's response in a reduced basis): 13 min on 16 vCPUs (AMD EPYC).", "r²SCAN single point with band energies (28 atoms, 24 k-points, bands at 56 k-points): 15 s on 16 vCPUs (AMD EPYC).", "r²SCAN single point with band energies, 3 runs (28 atoms, 24 k-points): from 18 s (bands at 10 k-points) to 43 s (bands at 6 k-points) on 4 vCPUs (AMD EPYC), summing to 1.7 min.", "Together these used 3.5 vCPU-hours."]}}